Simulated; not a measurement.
{"material": "amorphous HfO₂", "defect": "S in place of Hf", "method": "These results are calculated by density functional theory, in the hybrid HSE06 unless a key names another functional. The film is modelled by 6 periodic cells, with no surface, which were chosen from 12 for a low energy and a wide gap. First the learned potential PET-MAD-S 1.6 quenched them from the melt at about 70 K/ps, with springs to keep hot anions from pairing. r²SCAN then aged each by keeping whichever of over 100 local disturbances lowered it, and r²SCAN+rVV10 relaxed it to zero stress. Plain r²SCAN then relaxed its atoms once more. Each site is a random Hf atom of a cell. The film only relaxes about the defect, and isn't melted or annealed with it, so an impurity that was there during growth may be bonded otherwise. Our plane-wave PAW DFT code relaxed each charge at fixed volume and spin, first in r²SCAN (500 eV) from distorted starts and from the neighbouring charges' structures, and then in HSE06 (450 eV) from the best of those, at Γ. Spin–orbit coupling and zero-point motion are left out. Charged cells have Kumagai and Oba's correction, and vertical levels that of Gake et al., both in our own code, with the film's dielectric constants from perturbation theory in r²SCAN, at Γ in one to three of its cells.", "known_error": "In our tests, mostly on vacancies, H and main-group guests in oxides and nitrides, a site's thermodynamic level in HSE06 moved by 0.05 eV in VASP at the same structures (root mean square), by 0.2 in a cell four times as large, and by 0.2 with 60% more starts, which moved a mean of six sites by 0.1. Most hardly moved, and a few by 1 eV or more. Those starts moved HSE06's vertical levels by 0.4 eV, and formation energies in both HSE06 and r²SCAN by 0.2, apart from two sites in Si₃N₄. Where we compared them, HSE06's gaps of such cells lay from about 1.5 eV under measured ones (SiO₂ and AlN) to about 1 over (Nb₂O₅), so whether a level near an edge is in a real film's gap isn't settled.", "check_against_measurements": "In HSE06, eleven vertical levels in amorphous oxides were 0.9 eV from measured absorption, photoemission and detrapping energies (root mean square), which misses our bar of 0.6, though an absorption also has the attraction that these leave out. The error in a change was 1.2 eV, against 2.1 for predicting none. HSE06's thermodynamic levels in two silicate glasses failed against redox potentials in melts: under 80% of pairs were in order, and changes were worse than predicting none. A melt compensates each charge and these cells don't, and the errors follow the defect's charge, by about 1 eV for each unit.", "definitions": "A level is the Fermi level at which two relaxed charges are equal in energy, whatever barrier lies between them. A vertical level keeps the atoms of its first charge, and has no attraction between electron and hole. Each method's edges are its own highest filled and lowest empty levels of the same cell with nothing added. They can be tail states, and they and the film's own traps can lie on the miscoordinated atoms that a fast quench leaves. U is the level at which a charge gains an electron less that at which it loses one. It is given only at sites where every carrier is on or beside the defect, and the spin on the S changes in both steps with no bond between anions made or broken, so its mean needn't be the difference of the mean levels. A carrier counts as spread if under about half of it lies in a sphere of 15 atoms' volume. So small a cell can't hold a shallow, hydrogen-like state. A state with no unpaired electron is spin-restricted. Each method has its own state of each charge, which is the lowest that it found, except that one with a spread carrier has to be 0.7 eV lower to count, and one with a carrier trapped elsewhere 0.5 eV. Charges that weren't tried can be lower, as the film itself can trap further carriers. A bond is any contact within 0.45 Å of the covalent radii's sum that no third atom bridges at over 80°. Formation energies have the Fermi level at the method's own valence edge, and exchange atoms with orthorhombic S₈ and hcp Hf. They leave out what the glass itself gained, where undoing the defect shows a gain. If the S held all the change, its formal valence would be the charge plus 4. An atom's spin or share is that in its Voronoi cell.", "charges_tried": ["+2", "+1", "0", "−1"], "site": "6 of 6", "place_angstrom": [1.18, 5.61, 9.34], "bonds_of_the_Hf_that_was_there_in_r2scan": "O at 1.95, O at 2.06, O at 2.12, O at 2.12, O at 2.16, O at 2.16, O at 2.86 Å", "the_host_cells_atoms_by_number_of_bonds_in_r2scan": {"Hf": {"5": 1, "6": 12, "7": 19, "8": 4}, "O": {"2": 3, "3": 42, "4": 25, "5": 2}}, "structure_before_relaxing_made_from_the_r2scan_host": {"lattice_angstrom": [[11.318, 0.218, -0.187], [0.216, 10.967, -0.018], [-0.187, -0.018, 10.689]], "positions_angstrom": {"Hf1": [10.1, 7.27, 6.88], "Hf2": [10.08, 7.34, -0.16], "Hf3": [4.22, 4.71, 1.27], "Hf4": [3.18, 8.56, 7.41], "Hf5": [4.3, 5.72, 5.97], "Hf6": [0.74, 1.91, 9.26], "Hf7": [3.31, 7.65, 10.53], "Hf8": [9.92, 6.94, 3.65], "Hf9": [4.31, 1.42, 3.61], "Hf10": [8.03, 4.73, 6.18], "Hf11": [7.99, 10.23, 10.1], "Hf12": [7.8, 1.91, 4.42], "Hf13": [5.63, 3.45, 8.88], "Hf14": [8.94, 9.8, 5.06], "Hf15": [10.22, 3.78, 3.94], "Hf16": [-0.33, 9.79, 8.67], "Hf17": [8.78, 4.35, 9.51], "Hf18": [6.71, 10.39, 2.45], "Hf19": [6.57, 7.14, 8.35], "Hf20": [2.04, 3.28, 3.38], "Hf21": [1.45, 6.5, 2.17], "Hf22": [1.15, 5.49, 5.66], "Hf23": [7.9, 4.55, 2.11], "Hf24": [3.75, 8.6, 3.21], "Hf25": [6.62, 7.55, 4.53], "Hf26": [10.22, 2.08, 1.03], "Hf27": [1.9, 0.21, 1.03], "Hf28": [3.78, 1.9, 6.77], "Hf29": [4.54, -0.04, 9.56], "Hf30": [0.54, 1.5, 5.99], "Hf31": [6.94, 7.34, 1.05], "Hf32": [6.18, 10.42, 6.59], "Hf33": [1.08, 9.06, 5.13], "Hf34": [10.05, 9.96, 1.89], "Hf35": [8.76, 1.84, 7.6], "O36": [9.69, 5.17, 2.56], "O37": [3.11, 9.21, 5.15], "O38": [9.78, 5.43, 5.28], "O39": [1.72, 8.12, 3.36], "O40": [7.88, 0.41, 6.14], "O41": [3.01, 9.28, 1.21], "O42": [3.91, 9.16, 9.28], "O43": [-0.02, 0.03, 1.91], "O44": [1.46, 3.71, 9.03], "O45": [4.67, 6.93, 7.61], "O46": [5.22, 1.12, 5.49], "O47": [6.82, 5.11, 8.75], "O48": [8.09, 9.11, 1.48], "O49": [5.84, 8.35, 2.53], "O50": [0.67, 3.43, 5.29], "O51": [7.43, 2.56, 8.99], "O52": [6.85, 9.63, 4.55], "O53": [2.89, 4.73, 4.82], "O54": [10.83, 1.2, 7.48], "O55": [6.56, 8.44, 6.69], "O56": [8.64, 3.49, 0.59], "O57": [6.64, 10.46, 8.54], "O58": [4.18, 3.32, 2.84], "O59": [8.41, 6.46, 7.53], "O60": [6.31, 1.42, 3.07], "O61": [10.65, 7.96, 8.67], "O62": [4.65, 7.15, 4.48], "O63": [10.56, 7.67, 1.81], "O64": [8.84, 0.55, 0.82], "O65": [4.28, 10.51, 7.26], "O66": [7.81, 4.04, 4.18], "O67": [8.43, 6.07, 0.42], "O68": [6.09, 5.48, 1.71], "O69": [6.28, 10.68, 0.41], "O70": [13.85, 1.58, 2.38], "O71": [8.97, 2.56, 2.78], "O72": [8.68, 7.77, 5.19], "O73": [9.27, 3.87, 7.57], "O74": [4.69, 10.48, 3.01], "O75": [0.48, 5.53, 3.71], "O76": [0.31, 5.68, 7.47], "O77": [3.1, 5.57, 10.33], "O78": [8.67, 10.98, 3.39], "O79": [-0.68, 5.29, -0.74], "O80": [1.95, 1.55, 7.47], "O81": [4.43, 3.86, 7.11], "O82": [10.03, 2.55, 9.59], "O83": [2.17, 4.61, 1.87], "O84": [4.95, 3.51, 10.67], "O85": [4.87, 1.65, 8.45], "O86": [10.4, 9.15, 3.78], "O87": [9.76, 2.22, 5.3], "O88": [2.78, 1.97, 4.98], "O89": [3.51, 6.84, 1.9], "O90": [2.57, 6.8, 6.28], "O91": [0.65, 10.94, 4.84], "O92": [10.21, 9.42, -0.15], "O93": [1.0, 6.91, 0.3], "O94": [5.38, 7.29, 10.3], "O95": [8.98, 0.03, 8.69], "O96": [7.32, 2.83, 6.29], "O97": [11.37, 7.46, 5.24], "O98": [12.01, 2.19, 11.05], "O99": [2.2, 7.41, 8.86], "O100": [10.13, 9.39, 6.61], "O101": [0.15, 2.76, 2.81], "O102": [7.8, 8.15, 9.74], "O103": [3.03, 0.9, 10.38], "O104": [7.86, 6.76, 3.06], "O105": [1.33, 9.34, 7.2], "O106": [0.72, -0.22, 9.83], "O107": [6.39, 5.84, 5.77], "S108": [1.18, 5.61, 9.34]}}, "gap_in_hse06_ev": 5.61, "gap_in_r2scan_ev": 4.49, "levels": [{"charges": "+2/+1", "above_valence_edge_in_hse06_ev": 3.98, "below_conduction_edge_in_hse06_ev": 1.63, "above_valence_edge_in_r2scan_ev": 2.93}, {"charges": "+1/0", "above_valence_edge_in_hse06_ev": 1.18, "below_conduction_edge_in_hse06_ev": 4.43, "above_valence_edge_in_r2scan_ev": 0.5}, {"charges": "0/−1", "above_valence_edge_in_hse06_ev": 4.05, "below_conduction_edge_in_hse06_ev": 1.56, "above_valence_edge_in_r2scan_ev": 3.14}, {"charges": "+2/0", "above_valence_edge_in_hse06_ev": 2.58, "below_conduction_edge_in_hse06_ev": 3.03, "above_valence_edge_in_r2scan_ev": 1.71}], "vertical_levels": [{"from_charge": "+1", "to_charge": "+2", "above_valence_edge_in_hse06_ev": 0.07, "below_conduction_edge_in_hse06_ev": 5.54}, {"from_charge": "+1", "to_charge": "0", "above_valence_edge_in_hse06_ev": 3.4, "below_conduction_edge_in_hse06_ev": 2.21}, {"from_charge": "−1", "to_charge": "0", "above_valence_edge_in_hse06_ev": 1.01, "below_conduction_edge_in_hse06_ev": 4.6}], "u_by_charge_in_hse06_ev": {"+1": -2.8, "0": 2.87}, "states_in_hse06": [{"charge": "+2", "unpaired_electrons": 0, "lowest_of_the_charges_tried_at_fermi_levels": "below 2.58 eV", "formation_energy_in_r2scan_ev": 4.96, "correction_included_in_hse06_ev": -0.14, "bonds_of_the_added_S": "O at 1.44, O at 1.44, O at 1.49, O at 1.52 Å", "unpaired_electrons_tried_in_either_method": [0], "starts": {"HSE06": 1, "r²SCAN": 10}, "largest_force_ev_per_angstrom": 0.007, "relaxed_positions_of_atoms_that_moved_over_0.15_angstrom": {"Hf2": [10.47, 7.24, -0.18], "Hf3": [4.3, 4.74, 1.49], "Hf4": [3.36, 8.67, 7.13], "Hf6": [0.7, 1.73, 9.28], "Hf7": [3.09, 7.75, 10.63], "Hf29": [4.39, -0.08, 9.5], "O42": [3.59, 9.08, 9.19], "O44": [2.47, 4.56, 7.3], "O53": [2.94, 4.81, 4.69], "O55": [6.39, 8.51, 6.68], "O57": [6.54, 10.65, 8.53], "O63": [10.7, 7.57, 1.84], "O76": [0.44, 5.56, 7.67], "O77": [1.29, 3.9, 9.27], "O80": [1.88, 1.74, 7.51], "O81": [4.78, 3.8, 6.98], "O84": [4.57, 3.93, 10.49], "O85": [4.64, 1.74, 8.59], "O90": [2.56, 6.94, 6.14], "O92": [10.01, 9.3, -0.2], "O93": [1.24, 7.23, 0.34], "O94": [5.01, 7.09, 10.52], "O99": [2.33, 6.07, 9.16], "O102": [7.23, 8.25, 9.71], "O103": [2.83, 0.85, 10.26], "O105": [1.45, 9.17, 7.23], "O106": [0.57, -0.24, 9.87], "S108": [1.64, 5.03, 8.44]}}, {"charge": "+1", "unpaired_electrons": 1, "carriers": "on or beside the defect", "formation_energy_in_r2scan_ev": 7.89, "correction_included_in_hse06_ev": -0.14, "bonds_of_the_added_S": "O at 1.46, O at 1.50, O at 1.52 Å", "atoms_with_most_spin": [{"atom": "S108", "spin": 0.36}, {"atom": "O76", "spin": 0.26, "from_the_added_atom_angstrom": 2.2, "bonds": "Hf at 1.99, Hf at 2.02 Å"}, {"atom": "O77", "spin": 0.17, "from_the_added_atom_angstrom": 1.5, "bonds": "S at 1.50, Hf at 2.29 Å"}, {"atom": "O99", "spin": 0.11, "from_the_added_atom_angstrom": 1.5, "bonds": "S at 1.46, Hf at 2.21 Å"}], "unpaired_electrons_tried_in_either_method": [1], "starts": {"HSE06": 1, "r²SCAN": 25}, "largest_force_ev_per_angstrom": 0.023, "relaxed_positions_of_atoms_that_moved_over_0.15_angstrom": {"Hf2": [10.5, 7.23, -0.17], "Hf3": [4.34, 4.69, 1.52], "Hf4": [3.31, 8.66, 7.2], "Hf6": [0.73, 1.71, 9.27], "Hf7": [3.14, 7.76, 10.7], "Hf11": [7.84, 10.26, 10.07], "Hf22": [1.24, 5.41, 5.83], "Hf23": [8.02, 4.64, 2.08], "Hf28": [3.64, 2.49, 6.69], "Hf29": [4.35, -0.03, 9.41], "O42": [3.49, 9.11, 9.27], "O44": [2.47, 4.58, 7.56], "O46": [5.02, 1.29, 5.66], "O53": [3.05, 4.48, 5.11], "O57": [6.55, 10.78, 8.52], "O58": [4.26, 3.36, 3.01], "O63": [10.78, 7.49, 1.86], "O67": [8.48, 6.23, 0.44], "O69": [6.09, 10.72, 0.36], "O75": [0.74, 5.31, 3.78], "O76": [0.17, 5.56, 7.5], "O77": [2.88, 5.76, 9.62], "O80": [1.88, 1.84, 7.5], "O81": [4.92, 4.04, 7.11], "O84": [4.76, 3.68, 10.67], "O85": [4.51, 1.82, 8.41], "O88": [2.62, 1.87, 4.97], "O92": [9.99, 9.28, -0.14], "O93": [1.29, 7.18, 0.31], "O94": [5.06, 7.17, 10.57], "O99": [1.5, 3.76, 9.58], "O100": [10.27, 9.36, 6.49], "O102": [7.26, 8.29, 9.68], "O103": [2.79, 0.87, 10.23], "O105": [1.4, 9.17, 7.28], "O106": [0.56, -0.25, 9.87], "O107": [6.44, 5.98, 5.88], "S108": [1.82, 5.0, 8.87]}}, {"charge": "0", "unpaired_electrons": 0, "carriers": "on or beside the defect", "lowest_of_the_charges_tried_at_fermi_levels": "above 2.58 eV and below 4.05 eV", "formation_energy_in_r2scan_ev": 8.39, "bonds_of_the_added_S": "O at 1.48, O at 1.57, O at 1.58 Å", "unpaired_electrons_tried_in_either_method": [0, 2], "starts": {"HSE06": 1, "r²SCAN": 43}, "largest_force_ev_per_angstrom": 0.04, "relaxed_positions_of_atoms_that_moved_over_0.15_angstrom": {"Hf2": [10.52, 7.33, -0.16], "Hf3": [4.46, 4.95, 1.47], "Hf6": [0.78, 1.57, 9.23], "Hf7": [3.24, 7.79, 10.65], "Hf11": [7.85, 10.33, 10.11], "Hf12": [7.9, 1.78, 4.51], "Hf13": [5.42, 3.69, 9.46], "Hf14": [8.75, 9.59, 5.04], "Hf16": [-0.39, 9.72, 8.54], "Hf17": [8.57, 4.5, 9.43], "Hf19": [6.65, 7.23, 8.19], "Hf23": [7.69, 4.07, 2.11], "Hf25": [6.65, 7.28, 4.11], "Hf28": [3.83, 2.09, 6.83], "Hf31": [7.02, 7.42, 0.95], "Hf35": [8.69, 1.82, 7.88], "O36": [9.29, 5.2, 2.69], "O42": [4.12, 9.16, 9.45], "O44": [1.01, 3.62, 8.75], "O45": [4.83, 7.22, 7.37], "O47": [6.63, 5.17, 8.78], "O48": [7.95, 9.32, 1.29], "O49": [5.77, 8.43, 2.37], "O51": [7.42, 2.75, 9.17], "O52": [6.71, 9.39, 4.56], "O53": [2.85, 4.9, 4.65], "O54": [10.83, 1.06, 7.42], "O55": [7.13, 8.74, 7.0], "O56": [9.01, 3.75, 0.58], "O57": [6.63, 11.01, 8.54], "O58": [4.3, 3.4, 2.89], "O59": [8.44, 6.28, 7.64], "O63": [10.74, 7.6, 1.85], "O65": [4.32, 10.55, 7.4], "O66": [7.74, 3.86, 4.24], "O67": [8.66, 6.39, -0.03], "O68": [6.39, 5.76, 2.41], "O69": [6.16, 10.94, 0.45], "O72": [8.61, 7.53, 5.17], "O74": [4.65, 10.55, 3.15], "O75": [0.4, 5.41, 3.65], "O76": [0.22, 5.47, 7.55], "O77": [3.83, 4.47, 10.31], "O78": [8.57, 10.84, 3.38], "O79": [-0.44, 5.14, -0.91], "O81": [4.33, 4.02, 6.97], "O82": [10.04, 2.26, 9.52], "O83": [2.33, 4.67, 1.84], "O84": [6.01, 3.78, 11.41], "O85": [4.64, 2.0, 8.7], "O87": [9.86, 2.19, 5.16], "O88": [2.87, 2.13, 4.99], "O90": [2.55, 6.7, 6.41], "O91": [0.83, 10.94, 4.8], "O92": [10.02, 9.26, -0.13], "O93": [1.27, 7.06, 0.37], "O94": [5.09, 6.81, 10.79], "O96": [7.43, 2.69, 6.39], "O99": [2.42, 7.45, 8.93], "O100": [10.09, 9.26, 6.5], "O102": [7.03, 8.41, 9.75], "O103": [2.76, 0.83, 10.21], "O104": [8.16, 7.48, 2.78], "O106": [0.56, -0.38, 9.88], "S108": [0.73, 5.05, 8.99]}}, {"charge": "−1", "unpaired_electrons": 1, "carriers": "on or beside the defect", "lowest_of_the_charges_tried_at_fermi_levels": "above 4.05 eV", "formation_energy_in_r2scan_ev": 11.53, "correction_included_in_hse06_ev": 0.26, "bonds_of_the_added_S": "O at 1.50, O at 1.56 Å", "atoms_with_most_spin": [{"atom": "S108", "spin": 0.59}, {"atom": "O44", "spin": 0.2, "from_the_added_atom_angstrom": 1.5, "bonds": "S at 1.50, Hf at 2.16 Å"}, {"atom": "O77", "spin": 0.13, "from_the_added_atom_angstrom": 1.6, "bonds": "S at 1.56, Hf at 2.22, Hf at 2.24 Å"}], "unpaired_electrons_tried_in_either_method": [1], "starts": {"HSE06": 1, "r²SCAN": 27}, "largest_force_ev_per_angstrom": 0.009, "relaxed_positions_of_atoms_that_moved_over_0.15_angstrom": {"Hf1": [10.24, 6.38, 7.33], "Hf2": [10.36, 7.32, -0.21], "Hf3": [4.27, 4.73, 1.41], "Hf10": [7.9, 4.68, 6.08], "Hf16": [-0.27, 9.76, 8.47], "Hf33": [0.99, 9.07, 5.26], "O42": [4.26, 9.09, 9.26], "O44": [1.87, 3.65, 9.51], "O50": [0.72, 3.38, 5.12], "O55": [6.38, 8.46, 6.72], "O57": [6.7, 10.61, 8.5], "O59": [8.21, 6.43, 7.37], "O61": [10.55, 8.02, 8.47], "O76": [0.45, 4.92, 7.34], "O79": [-0.98, 5.46, -1.2], "O80": [1.92, 1.77, 7.48], "O91": [0.86, 10.97, 4.78], "O94": [5.32, 7.13, 10.43], "O97": [11.26, 7.36, 5.62], "O99": [2.24, 7.73, 8.94], "O100": [10.47, 9.9, 6.32], "O102": [7.6, 8.2, 9.76], "O105": [1.47, 9.49, 7.24], "O107": [6.31, 5.8, 5.61], "S108": [2.11, 5.1, 9.19]}}]}